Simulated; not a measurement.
{"formula": "Pd8Bi2Sb", "space_group": "C2/m", "property": "orbital make-up of the electronic states", "method": {"name": "r²SCAN, with Löwdin's projections of the states", "program": "our DFT code", "known_error": "In our tests on 61 crystals, our DFT code and VASP agreed within 0.05 eV on a centre and 1 point on a share nine times in ten, but another choice of orbitals often changes a share by 10 to 60% of itself, and typically moves a centre by 0.1 eV, or by 0.3 for an early metal's d and 0.7 for a metal's p."}, "notes": ["Our DFT code projects the states on free atoms' orbitals, made orthogonal by Löwdin's method, and our own script averages over energy, so counts and shares are approximate.", "A shell's centre is the mean energy of the middle 80% of its filled states, over all its element's atoms, and its marks are the means around their 10% and 90% points. Its count includes its share of the bonds, so a formally empty shell has one too.", "Energies are from the Fermi level, and states are counted down to −12 eV, or −17 for Bi 6s, Bi 6p, Sb 5s and Sb 5p. A shell may have gaps between its marks, so its centre is a mean and needn't be a level. Weight in a distant band can pull a mark far out, and the centre too.", "Densities of states are of both spins, and are converged to about 5%, except beside narrow peaks and in dips. Those at the Fermi level are averaged over about 0.1 eV, so beside a steep edge they take in its tail.", "The rest of the states lies in shells that aren't named, such as most elements' outer s, or in no orbital, as between the atoms. Most metals' empty p shells aren't projected on, so their neighbours' counts and shares take in part of that weight.", "These states are calculated without spin–orbit coupling, which would split Bi 6p and Sb 5p."], "values": {"filled_shells": {"Pd 4d": {"electrons_per_atom": 9.4, "centre_eV": -2.77, "lower_mark_eV": -4.7, "upper_mark_eV": -1.1}, "Bi 6s": {"electrons_per_atom": 1.7, "centre_eV": -11.27, "lower_mark_eV": -12.5, "upper_mark_eV": -3.5}, "Bi 6p": {"electrons_per_atom": 3.1, "centre_eV": -3.99, "lower_mark_eV": -5.9, "upper_mark_eV": -0.7}, "Sb 5s": {"electrons_per_atom": 1.6, "centre_eV": -10.3, "lower_mark_eV": -11.1, "upper_mark_eV": -3.0}, "Sb 5p": {"electrons_per_atom": 3.1, "centre_eV": -4.64, "lower_mark_eV": -6.1, "upper_mark_eV": -1.0}}, "states_at_the_fermi_level_per_eV_per_atom": 0.42, "mean_states_per_eV_per_atom_in_ranges_from_the_fermi_level": {"−1.5 to 0 eV": 0.96, "−0.3 to 0 eV": 0.45, "0 to 0.3 eV": 0.37, "0 to 1.5 eV": 0.37}, "shares_at_the_fermi_level_percent": {"Pd 4d": 52, "Bi 6p": 21, "Sb 5p": 8, "Sb 5s": 3, "Bi 6s": 3, "the rest": 13}, "states_at_the_fermi_level_per_eV_per_atom_of_its_element": {"Pd 4d": 0.3, "Bi 6s": 0.066, "Bi 6p": 0.48, "Sb 5s": 0.16, "Sb 5p": 0.38}}, "structure": {"cell": {"a": 15.063, "b": 4.271, "c": 6.231, "beta": 106.16}, "sites": [["Pd", "4i", 0.0837, 0, 0.4409], ["Pd", "4i", 0.1676, 0, 0.9214], ["Pd", "4i", 0.3453, 0, 0.7952], ["Pd", "4i", 0.4697, 0, 0.2474], ["Bi", "4i", 0.3004, 0, 0.3356], ["Sb", "2a", 0, 0, 0]], "relaxed_in": "r²SCAN", "starting_structure": "a calculated one from the Alexandria database"}, "ground_state": {"method": "r²SCAN", "program": "our DFT code", "energy_above_hull_meV_per_atom": 28, "magnetic_order": "none"}, "notes_on_the_results": {"notes": ["Within 1.5 eV of the Fermi level the density of states, per eV and atom and averaged over about 0.1 eV, is highest (1.88) at −1.45 eV. Within 1.5 eV of the Fermi level it is lowest (0.33) at +0.30 eV."]}, "run_times": {"this_property": ["Our DFT code, r²SCAN single point with density of states (11 atoms, 486 k-points, 2,816-point k-mesh for the density of states): 79 s on 16 vCPUs (AMD EPYC)."]}}